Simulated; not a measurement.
{"formula": "Y2Ru2Zn3", "space_group": "C2/m", "property": "Mössbauer parameters", "of": {"nucleus": "99Ru"}, "method": {"name": "r²SCAN", "program": "dft", "known_error": "In our tests its isomer shifts missed 11 measured ones by 0.06 mm/s on average, of a range of 1.9."}, "notes": ["The parameters are for atoms at rest. Velocities are for the γ ray of 89.4 keV. The coupling is eQVzz, for the excited level's tabulated quadrupole moment Q of +231 mb (Stone, IAEA, INDC(NDS)-0833, 2021).", "The isomer shift is against Ru metal, from the density at the nucleus by a straight line that is fitted to the measured shifts of 11 sites. Four of those are complex ions, which we calculated in salts of our own choice. We haven't compared this nucleus's calculated couplings with measured ones."], "values": {"sites": {"Ru": {"isomer_shift_mm_per_s": 0.08, "quadrupole_coupling_mm_per_s": 0.54, "Vzz_1e21_V_per_m2": 7.02, "asymmetry": 0.69, "Vzz_axis": "towards a neighbouring Ru"}}}, "structure": {"cell": {"a": 10.142, "b": 4.357, "c": 6.235, "beta": 107.6}, "sites": [["Y", "4i", 0.3804, 0, 0.6581], ["Ru", "4i", 0.0884, 0, 0.6756], ["Zn", "2a", 0, 0, 0], ["Zn", "4i", 0.2911, 0, 0.122]], "relaxed_in": "r²SCAN", "starting_structure": "a calculated one from the Alexandria database"}, "ground_state": {"method": "r²SCAN", "program": "dft", "energy_above_hull_meV_per_atom": 78, "magnetic_order": "none"}, "notes_on_the_results": {"notes": ["By Löwdin's projections, Ru's d orbitals hold 7.67 electrons, and dxy + dx²−y² − (dxz + dyz)/2 − dz² is +0.30, with z along the axis of Vzz. These counts move charge from anions to cations, so they compare only between sites with like neighbours, and to about 0.03 electron. A positive imbalance makes Vzz more positive, but uneven p orbitals, which aren't counted, often outweigh it."]}, "run_times": {"this_property": ["r²SCAN single point with electric field gradients, 2 runs (7 atoms): 18 s (1,600 k-points) and 33 s (3,072 k-points) on 16 vCPUs (AMD EPYC).", "r²SCAN single point (7 atoms, 672 k-points): 38 s on 4 vCPUs (AMD EPYC).", "Together these used 16 vCPU-minutes."]}}